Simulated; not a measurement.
{"series": "Crystals of M(NH3)Cl3 (NH3 is N)", "what_changes": "the metal M, or the crystal's form", "about": "These values are gathered from the members' own records, and the series may have further members that aren't given here. A pair of members is compared in the methods that have both. The methods disagree on it if two put it in opposite orders, each by more than any stated margin, and it's otherwise too close to tell if one is within that margin. Signs are counted likewise. A percentage is null where the mean size is within the margin. Agreement between methods doesn't show that they're right.", "quantities": [{"quantity": "the static energy of sublimation, in kJ/mol", "methods_and_checks": ["Plane-wave PAW DFT in VASP 6.6.1, at 520 eV, without spin–orbit coupling. rev-vdW-DF2 relaxed the crystal, with its cell and in its starting symmetry unless a mode at Γ proved clearly unstable, and the free molecule. r²SCAN-D4, r²SCAN+rVV10 and, in all but the dearest crystals, PBE0-D4 are single points on those structures. The compound is taken to stay this crystal and to evaporate whole: melting, other crystal forms, the loss of a ligand and decomposition weren't calculated, so a value doesn't show that it can be sublimed. In a check against measurements, rev-vdW-DF2 met our marks for enthalpies and temperatures, but missed our mark for changes between like compounds. They're mostly halides, carbonyls, cyclopentadienyls and β-diketonates, with no amide or alkoxide. Some vibrations, single points and gases' shapes were redone after its first scores. On 69 measured crystals the enthalpy's mean error was 13% in rev-vdW-DF2, 13% in r²SCAN-D4, 19% in r²SCAN+rVV10 and 11% in PBE0-D4, with biases of +8%, +3%, +17% and +3%. Part of that is the measurements', as two of one compound differ by 13% on average, in the 39 that have several. In rev-vdW-DF2 the change between 92 like pairs was off by 14 kJ/mol (81% of its mean size), with the right sign in 40 of the 53 changes of 10 kJ/mol or more. On 29, the kelvins at which a measured pressure is reached were off by 8%, 12%, 8% and 12%, in that order of methods, and the pressures by a mean 1.0, 1.6, 1.0 and 1.7 powers of ten. For the 16 metal-organics, hypothetical packings included, log10 of the calculated pressure over the measured one averaged +1.2, +1.9, +0.1 and +2.4, and 9 M(acac)3's entropies of sublimation were 12 to 20% too high, which r²SCAN+rVV10's high enthalpies offset. Hypothetical packings were off by 24% in 25 enthalpies and 15% in 6 temperatures, in rev-vdW-DF2. The worst temperature, ZrBr4's, was off by -44%."], "members": [{"member": "Al(NH3)Cl3 in Pbca, COD 1530734", "note": "A second DFT program, our DFT code, repeated 44 early crystals' static energies on the same structures. It differed by a mean 1.5% in r²SCAN+rVV10, but was always lower in rev-vdW-DF2: by 4 to 7% for compounds with carbon, and by up to 18% for halides.", "rev-vdW-DF2": 111.6, "r²SCAN-D4": 107.3, "r²SCAN+rVV10": 113.7, "PBE0-D4": 111.5}, {"member": "Ga(NH3)Cl3 in Pbca, hypothetical, packed as its analogue in COD 1530734", "note": "A second DFT program, our DFT code, repeated 44 early crystals' static energies on the same structures. It differed by a mean 1.5% in r²SCAN+rVV10, but was always lower in rev-vdW-DF2: by 4 to 7% for compounds with carbon, and by up to 18% for halides.", "rev-vdW-DF2": 110.5, "r²SCAN-D4": 110.9, "r²SCAN+rVV10": 115.8, "PBE0-D4": 118.9}], "agreement": {"margin": 2.0, "all methods": {"on_each_member's_sign": {"agree": 2, "disagree": 0}, "on_each_pair's_order": {"agree": 0, "disagree": 0, "too_close_to_tell": 1}}, "r²SCAN-D4 against rev-vdW-DF2": {"on_each_member's_sign": {"agree": 2, "disagree": 0}, "on_each_pair's_order": {"agree": 0, "disagree": 0, "too_close_to_tell": 1}, "mean_difference": -1.95, "mean_absolute_difference_as_percent_of_the_mean_size": 2.1, "mean_absolute_difference_in_changes_between_members_as_percent_of_their_mean_size": null}, "r²SCAN+rVV10 against rev-vdW-DF2": {"on_each_member's_sign": {"agree": 2, "disagree": 0}, "on_each_pair's_order": {"agree": 0, "disagree": 0, "too_close_to_tell": 1}, "mean_difference": 3.7, "mean_absolute_difference_as_percent_of_the_mean_size": 3.3, "mean_absolute_difference_in_changes_between_members_as_percent_of_their_mean_size": null}, "PBE0-D4 against rev-vdW-DF2": {"on_each_member's_sign": {"agree": 2, "disagree": 0}, "on_each_pair's_order": {"agree": 0, "disagree": 0, "too_close_to_tell": 1}, "mean_difference": 4.15, "mean_absolute_difference_as_percent_of_the_mean_size": 3.8, "mean_absolute_difference_in_changes_between_members_as_percent_of_their_mean_size": null}}}, {"quantity": "the temperature at which the crystal's vapour pressure is 133 Pa, in K", "methods_and_checks": ["Plane-wave PAW DFT in VASP 6.6.1, at 520 eV, without spin–orbit coupling. rev-vdW-DF2 relaxed the crystal, with its cell and in its starting symmetry unless a mode at Γ proved clearly unstable, and the free molecule. r²SCAN-D4, r²SCAN+rVV10 and, in all but the dearest crystals, PBE0-D4 are single points on those structures. The compound is taken to stay this crystal and to evaporate whole: melting, other crystal forms, the loss of a ligand and decomposition weren't calculated, so a value doesn't show that it can be sublimed. Every method shares rev-vdW-DF2's harmonic vibrations. The crystal has no thermal expansion or disorder, which overstates the entropy of sublimation and the pressure. The gas is ideal, with one conformer and any mirror image. Above its melting point the real pressure is the liquid's, which is lower. In a check against measurements, rev-vdW-DF2 met our marks for enthalpies and temperatures, but missed our mark for changes between like compounds. They're mostly halides, carbonyls, cyclopentadienyls and β-diketonates, with no amide or alkoxide. Some vibrations, single points and gases' shapes were redone after its first scores. On 69 measured crystals the enthalpy's mean error was 13% in rev-vdW-DF2, 13% in r²SCAN-D4, 19% in r²SCAN+rVV10 and 11% in PBE0-D4, with biases of +8%, +3%, +17% and +3%. Part of that is the measurements', as two of one compound differ by 13% on average, in the 39 that have several. In rev-vdW-DF2 the change between 92 like pairs was off by 14 kJ/mol (81% of its mean size), with the right sign in 40 of the 53 changes of 10 kJ/mol or more. On 29, the kelvins at which a measured pressure is reached were off by 8%, 12%, 8% and 12%, in that order of methods, and the pressures by a mean 1.0, 1.6, 1.0 and 1.7 powers of ten. For the 16 metal-organics, hypothetical packings included, log10 of the calculated pressure over the measured one averaged +1.2, +1.9, +0.1 and +2.4, and 9 M(acac)3's entropies of sublimation were 12 to 20% too high, which r²SCAN+rVV10's high enthalpies offset. Hypothetical packings were off by 24% in 25 enthalpies and 15% in 6 temperatures, in rev-vdW-DF2. The worst temperature, ZrBr4's, was off by -44%."], "members": [{"member": "Al(NH3)Cl3 in Pbca, COD 1530734", "note": "A second DFT program, our DFT code, repeated 44 early crystals' static energies on the same structures. It differed by a mean 1.5% in r²SCAN+rVV10, but was always lower in rev-vdW-DF2: by 4 to 7% for compounds with carbon, and by up to 18% for halides.", "rev-vdW-DF2": 451.0, "r²SCAN-D4": 433.0, "r²SCAN+rVV10": 460.0, "PBE0-D4": 451.0}, {"member": "Ga(NH3)Cl3 in Pbca, hypothetical, packed as its analogue in COD 1530734", "note": "A second DFT program, our DFT code, repeated 44 early crystals' static energies on the same structures. It differed by a mean 1.5% in r²SCAN+rVV10, but was always lower in rev-vdW-DF2: by 4 to 7% for compounds with carbon, and by up to 18% for halides.", "rev-vdW-DF2": 435.0, "r²SCAN-D4": 437.0, "r²SCAN+rVV10": 457.0, "PBE0-D4": 470.0}], "agreement": {"margin": 5.0, "all methods": {"on_each_member's_sign": {"agree": 2, "disagree": 0}, "on_each_pair's_order": {"agree": 0, "disagree": 1}}, "r²SCAN-D4 against rev-vdW-DF2": {"on_each_member's_sign": {"agree": 2, "disagree": 0}, "on_each_pair's_order": {"agree": 0, "disagree": 0, "too_close_to_tell": 1}, "mean_difference": -8.0, "mean_absolute_difference_as_percent_of_the_mean_size": 2.3, "mean_absolute_difference_in_changes_between_members_as_percent_of_their_mean_size": 125.0}, "r²SCAN+rVV10 against rev-vdW-DF2": {"on_each_member's_sign": {"agree": 2, "disagree": 0}, "on_each_pair's_order": {"agree": 0, "disagree": 0, "too_close_to_tell": 1}, "mean_difference": 15.5, "mean_absolute_difference_as_percent_of_the_mean_size": 3.5, "mean_absolute_difference_in_changes_between_members_as_percent_of_their_mean_size": 81.2}, "PBE0-D4 against rev-vdW-DF2": {"on_each_member's_sign": {"agree": 2, "disagree": 0}, "on_each_pair's_order": {"agree": 0, "disagree": 1}, "mean_difference": 17.5, "mean_absolute_difference_as_percent_of_the_mean_size": 4.0, "mean_absolute_difference_in_changes_between_members_as_percent_of_their_mean_size": 218.8}}}]}